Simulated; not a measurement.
{"step": "Ir(C2H4)2(Cp)* + O* → Ir(cyclo[CCHCHCHCH])(C2H4)2* + OH*", "abbreviations": {"Cp": "cyclopentadienyl, C5H5"}, "face": "Ir(211)", "about": "Part of a network of reactions for the thermal atomic layer deposition of Ir on itself. The slab was cut from the crystal at rev-vdW-DF2's lattice (a = 3.859 Å), and is 8.5 Å thick, with its lowest 50% of atoms held. It has (111) terraces three atoms wide, between (100) steps. In rev-vdW-DF2's tests of this slab with Cl, CO and an adatom, a finer k-mesh than the energies' moved an energy of adsorption by up to 0.008 eV (0.4%), a wider cell (where the site was the same) by 0.009 eV (0.5%), and more held layers by 0.02 eV (1.2%), where the percentages are of those energies' mean size.", "method": "Plane-wave PAW DFT in our DFT code. rev-vdW-DF2 made the structures and vibrations, from starts that learned potentials proposed, and r²SCAN+rVV10, optB88-vdW and RPBE are single points on those structures. optB88-vdW is close kin to rev-vdW-DF2, so their agreement shows little, and RPBE has no dispersion, so it binds large fragments too weakly. A star marks what is adsorbed. Each fragment is alone in its cell on a clean face, where a film that grows is crowded and rough. Energies are electronic, with no zero-point energy unless they say so. The slab is Ir120, with its lowest 60 atoms held, in a cell of 1.82 nm² by 27.5 Å, with a dipole correction. Its k-mesh is 2×2 shifted for structures and 2×2 shifted for energies, which are extrapolated from a Gaussian smearing of 0.2 eV. Each energy had a search for lower electronic states. rev-vdW-DF2's also tested for a magnet, and the other methods have spin only where it found one. Wavenumbers are with the slab held still, so by the reduced mass the stretch of a bond to one of its atoms is too low, by up to about half where that atom is much the lighter. Reactants and products are each at their lowest found, and apart, from runs that aren't among those timed here. For a metal complex that any cycle doses, a whole silane, H2, O2, O3 and N2O, that is only among the forms in which it lands from the gas. Atoms count as bonded within 1.22 times the sum of their covalent radii plus 0.1 Å, and hollows of different stacking aren't told apart.", "search": "The learned potential PET-MAD began 18 scans and 40 guesses with the bonds half made, and refined the lowest, which it also tried at 24 other places. Another learned potential climbed from 32 copies of the lowest tops. A second search began from a low pose of Ir(C2H4)2(Cp)* that DFT had relaxed. DFT tried 4 of the lowest paths, and a lower one may exist. Moves between sites and conformers are taken to be faster than the step. One calculator jumped between all these structures, which is the likely cause of any warning on its trajectory's energy.", "known_errors": ["Against 15 barriers of small molecules on Ru, Rh, Ir and NiAl, derived from measurements (three are those of functionals that match molecular beams, one of them RPBE), the mean absolute error was 0.41 eV (46% of the mean size) in rev-vdW-DF2, 0.50 (55%) in r²SCAN+rVV10, 0.35 (39%) in optB88-vdW and 0.16 (18%) in RPBE. On average rev-vdW-DF2 put the 7 from the gas 0.56 eV (77%) too low, the 5 splittings on the surface 0.29 eV (31%) too low and the 3 recombinations 0.28 eV (22%) too high. In rev-vdW-DF2, 29 differences between them of over 0.2 eV (0.87 on average) were 58% off, and 86% had the right sign. So rev-vdW-DF2 missed our pass mark (0.2 eV and 25%, with differences under 50% off and 85% right in sign). RPBE met it. Trends between faces are barely tested. No measured case had a halogen, a precursor or a large ligand, or was on Mo or a silicide.", "In all 26 whole reactions that were checked against tabulated enthalpies (of metal halides, carbonyls and RuO₄), all four methods put the way from the gaseous precursor to the film too far uphill, by a mean 1.6 to 1.9 eV a molecule (47% to 57% of the mean size). Their spread doesn't show this error, and how it's shared among the steps is unknown.", "A random 162 steps were searched again on PET-MAD alone, about three times as hard and from another seed. In rev-vdW-DF2 its top was over 0.1 eV lower (about 14% of a typical barrier) in 24, and that much higher in 11. Only 10 of the lower ones were converged saddles that lead to the products, and those were at most 0.5 eV lower.", "As a test of the program alone, VASP made r²SCAN+rVV10 single points on the same structures for 1099 steps of smaller fragments without spin. Its barriers differed from our DFT code's by a mean 0.004 eV (0.6% of their mean size), and by at most 0.03."], "outcome": "The top is a saddle that was converged on DFT's forces, with a negative curvature along its mode. DFT relaxations from its two sides gave the structures before and after it. Those could stop at 0.05 eV/Å, so either may be a shelf and no true minimum.", "top_above_the_reactants_eV": {"rev-vdW-DF2": 2.03, "r²SCAN+rVV10": 2.16, "optB88-vdW": 2.05, "RPBE": 2.04, "range": "0.13 eV, 6% of their mean size (0.13 eV without RPBE)"}, "reaction_energy_eV": {"rev-vdW-DF2": -0.45, "r²SCAN+rVV10": -0.53, "optB88-vdW": -0.37, "RPBE": -0.4, "range": "0.16 eV, 37% of their mean size (0.16 eV without RPBE)", "signs": "agree"}, "rates": {"about": "By transition-state theory, at kT/h over the highest in free energy of the top and the two sides, with no tunnelling, diffusion or count of equivalent paths. Where two fragments meet, a constant is per site, and is to be multiplied by both coverages. The adsorbate's atoms vibrate harmonically on a rigid slab, with imaginary modes and those under 50 cm⁻¹ raised to that, which understates the entropy of what is loosely bound.", "°C": [200, 300, 400], "forward": {"rev-vdW-DF2_zero_point_change_to_the_top_eV": -0.15, "rev-vdW-DF2_prefactor_over_the_top_at_300_°C_per_s": "4.4e+12", "log10_rate_constant_per_s": {"rev-vdW-DF2": [-7.3, -3.8, -1.3], "r²SCAN+rVV10": [-8.7, -5.0, -2.3], "optB88-vdW": [-7.6, -4.0, -1.5], "RPBE": [-7.5, -3.9, -1.4], "range": [1.4, 1.2, 1.0], "range_without_RPBE": [1.4, 1.2, 1.0]}}, "backward": {"rev-vdW-DF2_zero_point_change_to_the_top_eV": -0.15, "rev-vdW-DF2_prefactor_over_the_top_at_300_°C_per_s": "3.8e+12", "log10_rate_constant_per_s": {"rev-vdW-DF2": [-12.2, -7.8, -4.8], "r²SCAN+rVV10": [-14.4, -9.7, -6.4], "optB88-vdW": [-11.6, -7.4, -4.4], "RPBE": [-11.8, -7.5, -4.5], "range": [2.8, 2.3, 2.0], "range_without_RPBE": [2.8, 2.3, 2.0]}}}, "in_rev-vdW-DF2": {"apart": {"Ir(C2H4)2(Cp)*": "Ir to 5 Ir; C to 1 Ir (×6); H to 1 Ir", "O*": "O to 2 Ir", "Ir(cyclo[CCHCHCHCH])(C2H4)2*": "Ir to 5 Ir; C to 1 Ir (×7); H to 1 Ir", "OH*": "O to 2 Ir"}, "along_the_path": {"before": {"eV_against_the_top_on_the_structures_mesh": -1.39, "parting_C14–H15_Å": 1.09, "forming_H15–O24_Å": 2.82, "bonded": "Ir to 5 Ir; C to 1 Ir (×6); H to 1 Ir; O to 1 Ir"}, "top": {"eV_against_the_top_on_the_structures_mesh": 0.0, "parting_C14–H15_Å": 1.59, "forming_H15–O24_Å": 1.1, "bonded": "Ir to 4 Ir; C to 1 Ir (×6); H to 1 Ir; O to 1 Ir"}, "after": {"eV_against_the_top_on_the_structures_mesh": -0.08, "parting_C14–H15_Å": 2.33, "forming_H15–O24_Å": 0.98, "bonded": "Ir to 4 Ir; C to 1 Ir (×6); H to 1 Ir; O to 1 Ir"}}, "at_the_top": {"bonds_to_the_slab_Å": {"Ir1–Ir(s)": [2.55, 2.66, 2.9, 2.93], "C2–Ir(s)": [2.12], "C11–Ir(s)": [2.1], "H13–Ir(s)": [1.92], "C14–Ir(s)": [2.07], "C18–Ir(s)": [2.23], "C20–Ir(s)": [2.17], "C22–Ir(s)": [2.2], "O24–Ir(s)": [1.88]}, "own_bonds_Å": {"Ir1–C5": 2.11, "C2–C5": 1.49, "Ir1–C8": 2.12, "C8–C11": 1.5, "C11–H13": 1.19, "Ir1–C16": 2.24, "C14–C16": 1.53, "C16–C18": 1.54, "C18–C20": 1.44, "C14–C22": 1.44, "C20–C22": 1.48}, "bader_charge_e": -0.82, "bader_charges_e": {"Ir1": 0.35, "C2": -0.13, "C5": -0.1, "C8": -0.1, "C11": -0.18, "C14": -0.26, "C16": -0.1, "C18": -0.09, "C20": -0.1, "C22": -0.1, "O24": -0.86}, "work_function_eV": {"clean": 5.53, "with_it": 4.9}, "d_band_centre_of_the_bonded_atoms_when_clean_eV": -2.02, "largest_move_of_a_slab_atom_Å": 0.15, "wavenumbers_cm-1": "473i 49 70 82 111 127 132 137 163 187 211 227 246 253 327 363 402 434 439 512 517 523 538 574 588 608 681 690 693 728 784 806 824 864 908 935 942 954 963 977 989 991 1016 1028 1051 1060 1080 1115 1119 1125 1161 1186 1226 1263 1323 1338 1363 1372 1385 1391 2036 2867 2872 2890 2912 2950 2951 2974 2986 3073 3082 3089", "structure_Å": "Ir1 0.00 0.00 0.97; C2 -1.60 -2.29 2.09; H3 -1.59 -3.36 2.36; H4 -2.41 -1.80 2.65; C5 -0.27 -1.64 2.27; H6 -0.14 -1.22 3.28; H7 0.55 -2.34 2.05; C8 -0.86 1.53 2.16; H9 -0.74 1.23 3.22; H10 -0.26 2.43 1.96; C11 -2.31 1.67 1.79; H12 -3.02 1.28 2.54; H13 -2.58 2.83 1.76; C14 2.79 1.56 1.89; H15 2.69 3.14 2.11; C16 1.93 0.31 2.07; H17 1.52 0.30 3.10; C18 3.00 -0.79 2.01; H19 2.75 -1.79 2.37; C20 4.32 -0.23 2.18; H21 5.15 -0.73 2.68; C22 4.17 1.24 2.11; H23 4.95 1.92 2.46; O24 2.93 4.20 1.95; Ir(s) -0.56 0.98 -1.43; Ir(s) -0.01 -1.73 -1.35; Ir(s) 1.85 0.06 -0.78; Ir(s) -2.74 0.54 0.07; Ir(s) -2.26 -2.17 0.08; Ir(s) -3.33 3.20 0.04; Ir(s) 3.68 1.81 0.04; Ir(s) 4.17 -0.88 0.12; Ir(s) 3.17 4.54 0.12"}}, "notes": ["Whatever has over nine atoms other than H is in a wider cell than the rest. Each energy is taken against its own cell's clean slab."], "doubts": ["Some of these results are doubtful; see the notes after them."], "notes_on_the_results": {"doubts": ["Ir(C2H4)2(Cp)* has a ring that lies on the slab, and holds its Ir by only one carbon, so it's well on the way to splitting.", "Ir(cyclo[CCHCHCHCH])(C2H4)2* has a ring that lies on the slab, and holds its Ir by only one carbon, so it's well on the way to splitting."]}, "run_times": ["a search for a fragment's poses with the learned potential PET-MAD (143 atoms): 3,011 s on 16 vCPUs (Intel Xeon).", "a search for a step's saddles with the learned potential PET-MAD, 2 runs (144 atoms): 2,280 to 2,623 s each on 16 vCPUs (AMD EPYC, Intel Xeon).", "rev-vdW-DF2 search for a saddle and its ends in our DFT code, with the learned potential PET-MAD choosing the steps, 2 runs (144 atoms): 2,737 to 3,647 s each on 16 vCPUs (AMD EPYC, Intel Xeon).", "rev-vdW-DF2 relaxation of a slab in our DFT code (120 atoms): 117 s on 16 vCPUs (AMD EPYC).", "rev-vdW-DF2 single point on a slab in our DFT code, with a search for lower electronic states, 3 runs (120 to 144 atoms): 104 to 914 s each on 16 vCPUs (AMD EPYC, Intel Xeon).", "r²SCAN+rVV10 single point on a slab in our DFT code, with a search for lower electronic states, 2 runs (120 to 144 atoms): 311 to 336 s each on 16 vCPUs (AMD EPYC).", "optB88-vdW single point on a slab in our DFT code, with a search for lower electronic states, 2 runs (120 to 144 atoms): 120 to 211 s each on 16 vCPUs (AMD EPYC, Intel Xeon).", "RPBE single point on a slab in our DFT code, with a search for lower electronic states, 2 runs (120 to 144 atoms): 76 to 160 s each on 16 vCPUs (AMD EPYC, Intel Xeon).", "searches for saddles and their ends with a learned potential, and not DFT (144 atoms): 28 s on one shared H100.", "rev-vdW-DF2 force constants of an adsorbate by finite differences in our DFT code, 4 runs (144 atoms): 1,447 to 5,303 s each on 16 vCPUs (AMD EPYC, Intel Xeon)."]}